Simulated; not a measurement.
{"formula": "C8H16CoO12", "space_group": "P-1", "property": "magnetic ground state among collinear orders", "method": {"name": "r²SCAN+U+rVV10 (U = 2.3 eV on Co)", "program": "dft", "known_error": "On oxides and halides with a U in our tests, it told rightly whether a magnet has a net moment or is an antiferromagnet in 158 of 184, missed measured ordered moments by 0.3 μB on average, and gave an order to 10 of 11 that really have none. Its competing phases and elements may have used any of our builds. Put on one zero, their energies agreed within 0.13 meV per atom in nine of ten, but about one magnetic run in fifty ended in another state."}, "notes": ["The moments are spins alone, and a site's is that within a sphere whose radius is about 0.4 of its atom's shortest bond.", "In our tests on oxides, the gap in r²SCAN with a U missed measured ones by 0.5 eV on average, and was about as often too wide as too narrow."], "caution": "Some of these results are doubtful; see the notes after them.", "structure": {"cell": {"a": 6.619, "b": 8.53, "c": 12.213, "alpha": 87.95, "beta": 85.75, "gamma": 71.15}, "sites": [["Co", "2i", 0.0309, 0.4971, 0.2042], ["H", "2i", 0.1199, 0.7322, 0.8885], ["H", "2i", 0.1235, 0.2019, 0.1446], ["H", "2i", 0.1013, 0.3125, 0.9742], ["H", "2i", 0.1305, 0.2136, 0.8625], ["H", "2i", 0.1702, 0.6954, 0.4907], ["H", "2i", 0.1708, 0.9125, 0.7365], ["H", "2i", 0.2533, 0.6119, 0.6915], ["H", "2i", 0.2737, 0.4446, 0.6356], ["H", "2i", 0.2612, 0.3742, 0.4302], ["H", "2i", 0.4235, 0.8529, 0.8648], ["H", "2i", 0.3345, 0.6055, 0.1228], ["H", "2i", 0.3646, 0.8847, 0.162], ["H", "2i", 0.3685, 0.7966, 0.9835], ["H", "2i", 0.4255, 0.4113, 0.1074], ["H", "2i", 0.4307, 0.2555, 0.8826], ["H", "2i", 0.5002, 0.8398, 0.3355], ["C", "2i", 0.002, 0.0847, 0.5951], ["C", "2i", 0.0086, 0.1756, 0.695], ["C", "2i", 0.0955, 0.8284, 0.4956], ["C", "2i", 0.0976, 0.9114, 0.5907], ["C", "2i", 0.3116, 0.1669, 0.305], ["C", "2i", 0.4092, 0.0822, 0.405], ["C", "2i", 0.4086, 0.1727, 0.4996], ["C", "2i", 0.5013, 0.9104, 0.4073], ["O", "2i", 0.0138, 0.2952, 0.1094], ["O", "2i", 0.0625, 0.6693, 0.308], ["O", "2i", 0.0889, 0.09, 0.7789], ["O", "2i", 0.1575, 0.3095, 0.897], ["O", "2i", 0.2183, 0.3229, 0.3107], ["O", "2i", 0.1948, 0.8255, 0.678], ["O", "2i", 0.2536, 0.4984, 0.7067], ["O", "2i", 0.295, 0.5078, 0.1059], ["O", "2i", 0.3232, 0.0867, 0.2181], ["O", "2i", 0.3234, 0.3399, 0.5027], ["O", "2i", 0.3629, 0.7762, 0.9045], ["O", "2i", 0.4117, 0.7845, 0.1178]], "relaxed_in": "r²SCAN+U+rVV10 (U = 2.3 eV on Co)", "starting_structure": "a measured one from the Crystallography Open Database"}, "values": {"magnetic_order": "antiferromagnetic", "kind_of_order_is_decided_in_this_method": false, "net_moment_μB_per_formula_unit": 0.0, "site_moments_μB": {"Co": [2.63, -2.63]}, "list_of_orders": [{"order": "the ground state's order (spins opposed in all of the Co–Co pairs at 5.03 Å, none at 6.62 Å, all at 7.21 Å and none at 8.53 Å)", "energy_meV_per_magnetic_atom": -0.2}, {"order": "spins opposed in all of the Co–Co pairs at 5.03 Å, none at 6.62 Å, none at 7.21 Å and all at 8.53 Å", "energy_meV_per_magnetic_atom": -0.2}, {"order": "spins opposed in all of the Co–Co pairs at 5.03 Å, none at 6.62 Å, all at 7.21 Å and all at 8.53 Å", "energy_meV_per_magnetic_atom": -0.2}, {"order": "spins opposed in all of the Co–Co pairs at 5.03 Å, none at 6.62 Å, none at 7.21 Å and none at 8.53 Å", "energy_meV_per_magnetic_atom": -0.2}, {"order": "parallel spins", "energy_meV_per_magnetic_atom": 0}]}, "ground_state": {"method": "r²SCAN+U+rVV10", "program": "dft", "energy_above_hull_meV_per_atom": 83}, "notes_on_the_results": {"notes": ["By their coarse meshes of k-points, the list's energies can be several meV off.", "The lowest orders that were compared lie within 1 meV per magnetic atom of each other, so in this method the crystal would order only below about 10 K, if at all, unless other pairs of spins couple more strongly.", "Its volume ends 7% smaller than in the measured structure from which it began. The calculation leaves out thermal and zero-point expansion.", "The magnetic order is undecided, since the lowest states are too close to rank with confidence. One of them has a net moment of 3.0 μB per formula unit, and the values are for another. Spins are opposed in all of the Co–Co pairs at 5.03 Å and in none at 6.62 Å. The spins form alternating (001) layers, 5.0 to 7.2 Å apart.", "This is the lowest state found from 17 collinear starts. The list's distances and energies, per Co, are from rougher runs with fewer k-points, on the structure relaxed from parallel spins. With the full k-points, and relaxed only where that promised a gain, this state lies 0.2 meV per Co below parallel spins. Relaxing this order promised next to no gain, so its structure is the one to which the parallel start relaxed. The list leaves out further states, from −0.1 up.", "The electrons with a U may settle in several states, and this is the lowest that a search found in this cell."]}}